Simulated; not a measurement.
{"series": "A molecule breaks one of a surface atom's bonds (the etchant: HF; the proton's relay: NH₃; the atom's end groups: (NH₂); the atom's bonds to the solid: 3; the kind of bond: an end group's)", "what_changes": "the surface and its site", "about": "These values are gathered from the members' own records, and the series may have further members that aren't given here. A pair of members is compared in the methods that have both. The methods disagree on it if two put it in opposite orders, each by more than any stated margin, and it's otherwise too close to tell if one is within that margin. Signs are counted likewise. A percentage is null where the mean size is within the margin. Agreement between methods doesn't show that they're right.", "quantities": [{"quantity": "the barrier from the lowest earlier minimum on the surface to the saddle, in eV", "methods_and_checks": [{"for": ["amorphous Si₂N₂O with 1.7 NH₂, 3.4 OH and 3.4 NH per nm²; site 2; (*N)(*O)₂Si(NH₂); bond to NH₂", "amorphous Si₃N₄ with 4.3 NH₂ and 4.3 NH per nm²; site 1; (*N)₃Si(NH₂); bond to NH₂", "amorphous Si₃N₄ with 4.3 NH₂ and 4.3 NH per nm²; site 2; (*N)₂(*NH)Si(NH₂); bond to NH₂", "amorphous Si₃N₄ with 4.3 NH₂ and 4.3 NH per nm²; site 3; (*N)₃Si(NH₂); bond to NH₂"], "about": "Plane-wave PAW DFT on slabs in VASP 6.6.1, with no zero-point terms. A learned potential proposed the structures, r²SCAN+rVV10 converged them, and any other method is a single point on those. Where 17 saddles from the same search were set against experiments, mostly for small molecules on silicon and metals, r²SCAN+rVV10's energy from the gas was off by 0.38 eV on average (70% of their mean size), and too low in 16. Against seven measured activation energies of eliminations from silanes, halodisilanes and germanes in the gas, r²SCAN+rVV10 with zero-point terms was off by 0.18 eV on average (8%), and missed our mark on the changes between like reactions (0.28 eV off, or about 100% of their mean size). On those molecules ωB97M-V (7%) and CCSD(T) (5%) met our marks. The highest step of one atom's removal didn't predict the measured activation energies of eight whole etches of Si and SiO₂, and missed our mark. Three of those, all by halogens or their atoms, had a stage for which no path to a stable product was found, and the other five were off by 0.8 eV on average (about 80%). These checks, and any counts of repeated searches, are from calculations in our DFT code, another code. The quickest 26 of 28 steps that were searched afresh in both codes had the same sort of outcome, though in one a search found only a part of the path. Their r²SCAN+rVV10 barriers and other energies differed by a mean 0.018 eV (under 2%), and by at most 0.05 eV but for two reaction energies (0.13 and 0.28 eV), whose searches probably found different products. The other 2 weren't compared. RPBE has no dispersion term, so can put a state that dispersion binds, as it does a large adsorbed molecule, far too high. The methods' agreement is therefore also counted without it."}, {"for": ["α-cristobalite SiO₂(101) with 4.9 NH₂ per nm²; site 1; (*O)₃Si(NH₂); bond to NH₂", "β-Si₃N₄(10-10) with 4.5 NH₂ and 4.5 NH per nm²; site 1; (*N)₃Si(NH₂); bond to NH₂"], "about": "Plane-wave PAW DFT on slabs in VASP 6.6.1, with no zero-point terms. A learned potential proposed the structures, r²SCAN+rVV10 converged them, and any other method is a single point on those. Where 17 saddles from the same search were set against experiments, mostly for small molecules on silicon and metals, r²SCAN+rVV10's energy from the gas was off by 0.38 eV on average (70% of their mean size), and too low in 16. Against seven measured activation energies of eliminations from silanes, halodisilanes and germanes in the gas, r²SCAN+rVV10 with zero-point terms was off by 0.18 eV on average (8%), and missed our mark on the changes between like reactions (0.28 eV off, or about 100% of their mean size). On those molecules ωB97M-V (7%) and CCSD(T) (5%) met our marks. The highest step of one atom's removal didn't predict the measured activation energies of eight whole etches of Si and SiO₂, and missed our mark. Three of those, all by halogens or their atoms, had a stage for which no path to a stable product was found, and the other five were off by 0.8 eV on average (about 80%). These checks, and any counts of repeated searches, are from calculations in our DFT code, another code. The quickest 26 of 28 steps that were searched afresh in both codes had the same sort of outcome, though in one a search found only a part of the path. Their r²SCAN+rVV10 barriers and other energies differed by a mean 0.018 eV (under 2%), and by at most 0.05 eV but for two reaction energies (0.13 and 0.28 eV), whose searches probably found different products. The other 2 weren't compared. RPBE has no dispersion term, so can put a state that dispersion binds, as it does a large adsorbed molecule, far too high. The methods' agreement is therefore also counted without it. A value “on a cluster” is a hybrid's on the slab, corrected to the named method on a cluster that is cut from it, and so isn't independent of that hybrid's."}], "members": [{"member": "amorphous Si₂N₂O with 1.7 NH₂, 3.4 OH and 3.4 NH per nm²; site 2; (*N)(*O)₂Si(NH₂); bond to NH₂", "note": "Only a later part of the step has a saddle. In its adsorbed complex a proton is shared or has passed to a base."}, {"member": "amorphous Si₃N₄ with 4.3 NH₂ and 4.3 NH per nm²; site 1; (*N)₃Si(NH₂); bond to NH₂", "note": "Its own record lists a doubt. In its adsorbed complex a proton is shared or has passed to a base.", "r²SCAN+rVV10": 1.23, "HSE06-D3(BJ)": 1.35, "rev-vdW-DF2": 1.21, "RPBE": 1.28}, {"member": "amorphous Si₃N₄ with 4.3 NH₂ and 4.3 NH per nm²; site 2; (*N)₂(*NH)Si(NH₂); bond to NH₂", "note": "Its own record lists a doubt. In its adsorbed complex a proton is shared or has passed to a base.", "r²SCAN+rVV10": 1.11, "HSE06-D3(BJ)": 1.25, "rev-vdW-DF2": 1.08, "RPBE": 1.24}, {"member": "amorphous Si₃N₄ with 4.3 NH₂ and 4.3 NH per nm²; site 3; (*N)₃Si(NH₂); bond to NH₂", "note": "Its own record lists a doubt. Its adsorbed state has a molecule bonded to another atom than the reacting one, and a rise from there includes any release of that.", "r²SCAN+rVV10": 1.36, "HSE06-D3(BJ)": 1.48, "rev-vdW-DF2": 1.34, "RPBE": 1.41}, {"member": "α-cristobalite SiO₂(101) with 4.9 NH₂ per nm²; site 1; (*O)₃Si(NH₂); bond to NH₂", "note": "Its own record lists a doubt. It counts from an adsorbed form off the path, and 0.40 eV of it in r²SCAN+rVV10 is only the rise from there to the path's start.", "r²SCAN+rVV10": 0.68, "HSE06-D3(BJ)": 0.75, "rev-vdW-DF2": 0.69, "RPBE": 0.79}, {"member": "β-Si₃N₄(10-10) with 4.5 NH₂ and 4.5 NH per nm²; site 1; (*N)₃Si(NH₂); bond to NH₂", "note": "In its adsorbed state a proton is shared or has passed to a base.", "r²SCAN+rVV10": 0.8, "CCSD(T) on a cluster": 0.77, "HSE06-D3(BJ)": 0.9, "rev-vdW-DF2": 0.81, "RPBE": 0.78, "ωB97M-V on a cluster": 0.77}], "agreement": {"margin": 0.03, "all methods but RPBE and CCSD(T) on a cluster and ωB97M-V on a cluster": {"on_each_member's_sign": {"agree": 5, "disagree": 0}, "on_each_pair's_order": {"agree": 10, "disagree": 0}}, "all methods": {"on_each_member's_sign": {"agree": 5, "disagree": 0}, "on_each_pair's_order": {"agree": 9, "disagree": 0, "too_close_to_tell": 1}}, "HSE06-D3(BJ) against r²SCAN+rVV10": {"on_each_member's_sign": {"agree": 5, "disagree": 0}, "on_each_pair's_order": {"agree": 10, "disagree": 0}, "mean_difference": 0.11, "mean_absolute_difference_as_percent_of_the_mean_size": 10.6, "mean_absolute_difference_in_changes_between_members_as_percent_of_their_mean_size": 8.9}, "rev-vdW-DF2 against r²SCAN+rVV10": {"on_each_member's_sign": {"agree": 5, "disagree": 0}, "on_each_pair's_order": {"agree": 10, "disagree": 0}, "mean_difference": -0.01, "mean_absolute_difference_as_percent_of_the_mean_size": 1.7, "mean_absolute_difference_in_changes_between_members_as_percent_of_their_mean_size": 6.1}, "RPBE against r²SCAN+rVV10": {"on_each_member's_sign": {"agree": 5, "disagree": 0}, "on_each_pair's_order": {"agree": 9, "disagree": 0, "too_close_to_tell": 1}, "mean_difference": 0.064, "mean_absolute_difference_as_percent_of_the_mean_size": 6.9, "mean_absolute_difference_in_changes_between_members_as_percent_of_their_mean_size": 20.1}}}, {"quantity": "the largest rise on the whole way from the reactants to the products, any desorption included, in eV", "methods_and_checks": [{"for": ["amorphous Si₂N₂O with 1.7 NH₂, 3.4 OH and 3.4 NH per nm²; site 2; (*N)(*O)₂Si(NH₂); bond to NH₂", "amorphous Si₃N₄ with 4.3 NH₂ and 4.3 NH per nm²; site 1; (*N)₃Si(NH₂); bond to NH₂", "amorphous Si₃N₄ with 4.3 NH₂ and 4.3 NH per nm²; site 2; (*N)₂(*NH)Si(NH₂); bond to NH₂", "amorphous Si₃N₄ with 4.3 NH₂ and 4.3 NH per nm²; site 3; (*N)₃Si(NH₂); bond to NH₂"], "about": "Plane-wave PAW DFT on slabs in VASP 6.6.1, with no zero-point terms. A learned potential proposed the structures, r²SCAN+rVV10 converged them, and any other method is a single point on those. Where 17 saddles from the same search were set against experiments, mostly for small molecules on silicon and metals, r²SCAN+rVV10's energy from the gas was off by 0.38 eV on average (70% of their mean size), and too low in 16. Against seven measured activation energies of eliminations from silanes, halodisilanes and germanes in the gas, r²SCAN+rVV10 with zero-point terms was off by 0.18 eV on average (8%), and missed our mark on the changes between like reactions (0.28 eV off, or about 100% of their mean size). On those molecules ωB97M-V (7%) and CCSD(T) (5%) met our marks. The highest step of one atom's removal didn't predict the measured activation energies of eight whole etches of Si and SiO₂, and missed our mark. Three of those, all by halogens or their atoms, had a stage for which no path to a stable product was found, and the other five were off by 0.8 eV on average (about 80%). These checks, and any counts of repeated searches, are from calculations in our DFT code, another code. The quickest 26 of 28 steps that were searched afresh in both codes had the same sort of outcome, though in one a search found only a part of the path. Their r²SCAN+rVV10 barriers and other energies differed by a mean 0.018 eV (under 2%), and by at most 0.05 eV but for two reaction energies (0.13 and 0.28 eV), whose searches probably found different products. The other 2 weren't compared. RPBE has no dispersion term, so can put a state that dispersion binds, as it does a large adsorbed molecule, far too high. The methods' agreement is therefore also counted without it."}, {"for": ["α-cristobalite SiO₂(101) with 4.9 NH₂ per nm²; site 1; (*O)₃Si(NH₂); bond to NH₂", "β-Si₃N₄(10-10) with 4.5 NH₂ and 4.5 NH per nm²; site 1; (*N)₃Si(NH₂); bond to NH₂"], "about": "Plane-wave PAW DFT on slabs in VASP 6.6.1, with no zero-point terms. A learned potential proposed the structures, r²SCAN+rVV10 converged them, and any other method is a single point on those. Where 17 saddles from the same search were set against experiments, mostly for small molecules on silicon and metals, r²SCAN+rVV10's energy from the gas was off by 0.38 eV on average (70% of their mean size), and too low in 16. Against seven measured activation energies of eliminations from silanes, halodisilanes and germanes in the gas, r²SCAN+rVV10 with zero-point terms was off by 0.18 eV on average (8%), and missed our mark on the changes between like reactions (0.28 eV off, or about 100% of their mean size). On those molecules ωB97M-V (7%) and CCSD(T) (5%) met our marks. The highest step of one atom's removal didn't predict the measured activation energies of eight whole etches of Si and SiO₂, and missed our mark. Three of those, all by halogens or their atoms, had a stage for which no path to a stable product was found, and the other five were off by 0.8 eV on average (about 80%). These checks, and any counts of repeated searches, are from calculations in our DFT code, another code. The quickest 26 of 28 steps that were searched afresh in both codes had the same sort of outcome, though in one a search found only a part of the path. Their r²SCAN+rVV10 barriers and other energies differed by a mean 0.018 eV (under 2%), and by at most 0.05 eV but for two reaction energies (0.13 and 0.28 eV), whose searches probably found different products. The other 2 weren't compared. RPBE has no dispersion term, so can put a state that dispersion binds, as it does a large adsorbed molecule, far too high. The methods' agreement is therefore also counted without it. A value “on a cluster” is a hybrid's on the slab, corrected to the named method on a cluster that is cut from it, and so isn't independent of that hybrid's."}], "members": [{"member": "amorphous Si₂N₂O with 1.7 NH₂, 3.4 OH and 3.4 NH per nm²; site 2; (*N)(*O)₂Si(NH₂); bond to NH₂", "note": "Only a later part of the step has a saddle. In its adsorbed complex a proton is shared or has passed to a base."}, {"member": "amorphous Si₃N₄ with 4.3 NH₂ and 4.3 NH per nm²; site 1; (*N)₃Si(NH₂); bond to NH₂", "note": "Its own record lists a doubt. In its adsorbed complex a proton is shared or has passed to a base.", "r²SCAN+rVV10": 1.23, "HSE06-D3(BJ)": 1.35, "rev-vdW-DF2": 1.21, "RPBE": 1.28}, {"member": "amorphous Si₃N₄ with 4.3 NH₂ and 4.3 NH per nm²; site 2; (*N)₂(*NH)Si(NH₂); bond to NH₂", "note": "Its own record lists a doubt. In its adsorbed complex a proton is shared or has passed to a base.", "r²SCAN+rVV10": 1.11, "HSE06-D3(BJ)": 1.25, "rev-vdW-DF2": 1.08, "RPBE": 1.24}, {"member": "amorphous Si₃N₄ with 4.3 NH₂ and 4.3 NH per nm²; site 3; (*N)₃Si(NH₂); bond to NH₂", "note": "Its own record lists a doubt. Its adsorbed state has a molecule bonded to another atom than the reacting one, and a rise from there includes any release of that.", "r²SCAN+rVV10": 1.36, "HSE06-D3(BJ)": 1.48, "rev-vdW-DF2": 1.34, "RPBE": 1.41}, {"member": "α-cristobalite SiO₂(101) with 4.9 NH₂ per nm²; site 1; (*O)₃Si(NH₂); bond to NH₂", "note": "Its own record lists a doubt. It includes the relay's own desorption.", "r²SCAN+rVV10": 0.78, "HSE06-D3(BJ)": 0.77, "rev-vdW-DF2": 0.73, "RPBE": 0.79}, {"member": "β-Si₃N₄(10-10) with 4.5 NH₂ and 4.5 NH per nm²; site 1; (*N)₃Si(NH₂); bond to NH₂", "note": "In its adsorbed state a proton is shared or has passed to a base.", "r²SCAN+rVV10": 0.8, "CCSD(T) on a cluster": 0.77, "HSE06-D3(BJ)": 0.9, "rev-vdW-DF2": 0.81, "RPBE": 0.78, "ωB97M-V on a cluster": 0.77}], "agreement": {"margin": 0.03, "all methods but RPBE and CCSD(T) on a cluster and ωB97M-V on a cluster": {"on_each_member's_sign": {"agree": 5, "disagree": 0}, "on_each_pair's_order": {"agree": 9, "disagree": 0, "too_close_to_tell": 1}}, "all methods": {"on_each_member's_sign": {"agree": 5, "disagree": 0}, "on_each_pair's_order": {"agree": 9, "disagree": 0, "too_close_to_tell": 1}}, "HSE06-D3(BJ) against r²SCAN+rVV10": {"on_each_member's_sign": {"agree": 5, "disagree": 0}, "on_each_pair's_order": {"agree": 9, "disagree": 0, "too_close_to_tell": 1}, "mean_difference": 0.094, "mean_absolute_difference_as_percent_of_the_mean_size": 9.3, "mean_absolute_difference_in_changes_between_members_as_percent_of_their_mean_size": 20.1}, "rev-vdW-DF2 against r²SCAN+rVV10": {"on_each_member's_sign": {"agree": 5, "disagree": 0}, "on_each_pair's_order": {"agree": 9, "disagree": 0, "too_close_to_tell": 1}, "mean_difference": -0.022, "mean_absolute_difference_as_percent_of_the_mean_size": 2.5, "mean_absolute_difference_in_changes_between_members_as_percent_of_their_mean_size": 8.2}, "RPBE against r²SCAN+rVV10": {"on_each_member's_sign": {"agree": 5, "disagree": 0}, "on_each_pair's_order": {"agree": 9, "disagree": 0, "too_close_to_tell": 1}, "mean_difference": 0.044, "mean_absolute_difference_as_percent_of_the_mean_size": 4.9, "mean_absolute_difference_in_changes_between_members_as_percent_of_their_mean_size": 21.4}}}, {"quantity": "the saddle's energy from the gas, in eV", "methods_and_checks": [{"for": ["amorphous Si₂N₂O with 1.7 NH₂, 3.4 OH and 3.4 NH per nm²; site 2; (*N)(*O)₂Si(NH₂); bond to NH₂", "amorphous Si₃N₄ with 4.3 NH₂ and 4.3 NH per nm²; site 1; (*N)₃Si(NH₂); bond to NH₂", "amorphous Si₃N₄ with 4.3 NH₂ and 4.3 NH per nm²; site 2; (*N)₂(*NH)Si(NH₂); bond to NH₂", "amorphous Si₃N₄ with 4.3 NH₂ and 4.3 NH per nm²; site 3; (*N)₃Si(NH₂); bond to NH₂"], "about": "Plane-wave PAW DFT on slabs in VASP 6.6.1, with no zero-point terms. A learned potential proposed the structures, r²SCAN+rVV10 converged them, and any other method is a single point on those. Where 17 saddles from the same search were set against experiments, mostly for small molecules on silicon and metals, r²SCAN+rVV10's energy from the gas was off by 0.38 eV on average (70% of their mean size), and too low in 16. Against seven measured activation energies of eliminations from silanes, halodisilanes and germanes in the gas, r²SCAN+rVV10 with zero-point terms was off by 0.18 eV on average (8%), and missed our mark on the changes between like reactions (0.28 eV off, or about 100% of their mean size). On those molecules ωB97M-V (7%) and CCSD(T) (5%) met our marks. The highest step of one atom's removal didn't predict the measured activation energies of eight whole etches of Si and SiO₂, and missed our mark. Three of those, all by halogens or their atoms, had a stage for which no path to a stable product was found, and the other five were off by 0.8 eV on average (about 80%). These checks, and any counts of repeated searches, are from calculations in our DFT code, another code. The quickest 26 of 28 steps that were searched afresh in both codes had the same sort of outcome, though in one a search found only a part of the path. Their r²SCAN+rVV10 barriers and other energies differed by a mean 0.018 eV (under 2%), and by at most 0.05 eV but for two reaction energies (0.13 and 0.28 eV), whose searches probably found different products. The other 2 weren't compared. RPBE has no dispersion term, so can put a state that dispersion binds, as it does a large adsorbed molecule, far too high. The methods' agreement is therefore also counted without it."}, {"for": ["α-cristobalite SiO₂(101) with 4.9 NH₂ per nm²; site 1; (*O)₃Si(NH₂); bond to NH₂", "β-Si₃N₄(10-10) with 4.5 NH₂ and 4.5 NH per nm²; site 1; (*N)₃Si(NH₂); bond to NH₂"], "about": "Plane-wave PAW DFT on slabs in VASP 6.6.1, with no zero-point terms. A learned potential proposed the structures, r²SCAN+rVV10 converged them, and any other method is a single point on those. Where 17 saddles from the same search were set against experiments, mostly for small molecules on silicon and metals, r²SCAN+rVV10's energy from the gas was off by 0.38 eV on average (70% of their mean size), and too low in 16. Against seven measured activation energies of eliminations from silanes, halodisilanes and germanes in the gas, r²SCAN+rVV10 with zero-point terms was off by 0.18 eV on average (8%), and missed our mark on the changes between like reactions (0.28 eV off, or about 100% of their mean size). On those molecules ωB97M-V (7%) and CCSD(T) (5%) met our marks. The highest step of one atom's removal didn't predict the measured activation energies of eight whole etches of Si and SiO₂, and missed our mark. Three of those, all by halogens or their atoms, had a stage for which no path to a stable product was found, and the other five were off by 0.8 eV on average (about 80%). These checks, and any counts of repeated searches, are from calculations in our DFT code, another code. The quickest 26 of 28 steps that were searched afresh in both codes had the same sort of outcome, though in one a search found only a part of the path. Their r²SCAN+rVV10 barriers and other energies differed by a mean 0.018 eV (under 2%), and by at most 0.05 eV but for two reaction energies (0.13 and 0.28 eV), whose searches probably found different products. The other 2 weren't compared. RPBE has no dispersion term, so can put a state that dispersion binds, as it does a large adsorbed molecule, far too high. The methods' agreement is therefore also counted without it. A value “on a cluster” is a hybrid's on the slab, corrected to the named method on a cluster that is cut from it, and so isn't independent of that hybrid's."}], "members": [{"member": "amorphous Si₂N₂O with 1.7 NH₂, 3.4 OH and 3.4 NH per nm²; site 2; (*N)(*O)₂Si(NH₂); bond to NH₂", "note": "Only a later part of the step has a saddle. In its adsorbed complex a proton is shared or has passed to a base."}, {"member": "amorphous Si₃N₄ with 4.3 NH₂ and 4.3 NH per nm²; site 1; (*N)₃Si(NH₂); bond to NH₂", "note": "Its own record lists a doubt. In its adsorbed complex a proton is shared or has passed to a base.", "r²SCAN+rVV10": -0.41, "HSE06-D3(BJ)": -0.25, "rev-vdW-DF2": -0.4, "RPBE": 0.37}, {"member": "amorphous Si₃N₄ with 4.3 NH₂ and 4.3 NH per nm²; site 2; (*N)₂(*NH)Si(NH₂); bond to NH₂", "note": "Its own record lists a doubt. In its adsorbed complex a proton is shared or has passed to a base.", "r²SCAN+rVV10": -0.53, "HSE06-D3(BJ)": -0.36, "rev-vdW-DF2": -0.54, "RPBE": 0.33}, {"member": "amorphous Si₃N₄ with 4.3 NH₂ and 4.3 NH per nm²; site 3; (*N)₃Si(NH₂); bond to NH₂", "note": "Its own record lists a doubt. Its adsorbed state has a molecule bonded to another atom than the reacting one, and a rise from there includes any release of that.", "r²SCAN+rVV10": -0.33, "HSE06-D3(BJ)": -0.11, "rev-vdW-DF2": -0.28, "RPBE": 0.67}, {"member": "α-cristobalite SiO₂(101) with 4.9 NH₂ per nm²; site 1; (*O)₃Si(NH₂); bond to NH₂", "note": "Its own record lists a doubt.", "r²SCAN+rVV10": -0.69, "CCSD(T) on a cluster": -0.34, "HSE06-D3(BJ)": -0.51, "rev-vdW-DF2": -0.56, "RPBE": 0.22, "ωB97M-V on a cluster": -0.45}, {"member": "β-Si₃N₄(10-10) with 4.5 NH₂ and 4.5 NH per nm²; site 1; (*N)₃Si(NH₂); bond to NH₂", "note": "In its adsorbed state a proton is shared or has passed to a base.", "r²SCAN+rVV10": -0.66, "CCSD(T) on a cluster": -0.45, "HSE06-D3(BJ)": -0.51, "rev-vdW-DF2": -0.61, "RPBE": 0.09, "ωB97M-V on a cluster": -0.57}], "agreement": {"margin": 0.03, "all methods but RPBE and CCSD(T) on a cluster and ωB97M-V on a cluster": {"on_each_member's_sign": {"agree": 5, "disagree": 0}, "on_each_pair's_order": {"agree": 8, "disagree": 0, "too_close_to_tell": 2}}, "all methods": {"on_each_member's_sign": {"agree": 0, "disagree": 5}, "on_each_pair's_order": {"agree": 8, "disagree": 0, "too_close_to_tell": 2}}, "HSE06-D3(BJ) against r²SCAN+rVV10": {"on_each_member's_sign": {"agree": 5, "disagree": 0}, "on_each_pair's_order": {"agree": 9, "disagree": 0, "too_close_to_tell": 1}, "mean_difference": 0.176, "mean_absolute_difference_as_percent_of_the_mean_size": 33.6, "mean_absolute_difference_in_changes_between_members_as_percent_of_their_mean_size": 16.5}, "rev-vdW-DF2 against r²SCAN+rVV10": {"on_each_member's_sign": {"agree": 5, "disagree": 0}, "on_each_pair's_order": {"agree": 8, "disagree": 0, "too_close_to_tell": 2}, "mean_difference": 0.046, "mean_absolute_difference_as_percent_of_the_mean_size": 9.5, "mean_absolute_difference_in_changes_between_members_as_percent_of_their_mean_size": 33.0}, "RPBE against r²SCAN+rVV10": {"on_each_member's_sign": {"agree": 0, "disagree": 5}, "on_each_pair's_order": {"agree": 9, "disagree": 0, "too_close_to_tell": 1}, "mean_difference": 0.86, "mean_absolute_difference_as_percent_of_the_mean_size": 164.1, "mean_absolute_difference_in_changes_between_members_as_percent_of_their_mean_size": 64.9}, "CCSD(T) on a cluster against r²SCAN+rVV10": {"on_each_member's_sign": {"agree": 2, "disagree": 0}, "on_each_pair's_order": {"agree": 0, "disagree": 0, "too_close_to_tell": 1}, "mean_difference": 0.28, "mean_absolute_difference_as_percent_of_the_mean_size": 41.5, "mean_absolute_difference_in_changes_between_members_as_percent_of_their_mean_size": null}, "ωB97M-V on a cluster against r²SCAN+rVV10": {"on_each_member's_sign": {"agree": 2, "disagree": 0}, "on_each_pair's_order": {"agree": 0, "disagree": 0, "too_close_to_tell": 1}, "mean_difference": 0.165, "mean_absolute_difference_as_percent_of_the_mean_size": 24.4, "mean_absolute_difference_in_changes_between_members_as_percent_of_their_mean_size": null}}}, {"quantity": "the adsorption energy, in eV", "methods_and_checks": [{"for": ["amorphous Si₂N₂O with 1.7 NH₂, 3.4 OH and 3.4 NH per nm²; site 2; (*N)(*O)₂Si(NH₂); bond to NH₂", "amorphous Si₃N₄ with 4.3 NH₂ and 4.3 NH per nm²; site 1; (*N)₃Si(NH₂); bond to NH₂", "amorphous Si₃N₄ with 4.3 NH₂ and 4.3 NH per nm²; site 2; (*N)₂(*NH)Si(NH₂); bond to NH₂", "amorphous Si₃N₄ with 4.3 NH₂ and 4.3 NH per nm²; site 3; (*N)₃Si(NH₂); bond to NH₂"], "about": "Plane-wave PAW DFT on slabs in VASP 6.6.1, with no zero-point terms. A learned potential proposed the structures, r²SCAN+rVV10 converged them, and any other method is a single point on those. Where 17 saddles from the same search were set against experiments, mostly for small molecules on silicon and metals, r²SCAN+rVV10's energy from the gas was off by 0.38 eV on average (70% of their mean size), and too low in 16. Against seven measured activation energies of eliminations from silanes, halodisilanes and germanes in the gas, r²SCAN+rVV10 with zero-point terms was off by 0.18 eV on average (8%), and missed our mark on the changes between like reactions (0.28 eV off, or about 100% of their mean size). On those molecules ωB97M-V (7%) and CCSD(T) (5%) met our marks. The highest step of one atom's removal didn't predict the measured activation energies of eight whole etches of Si and SiO₂, and missed our mark. Three of those, all by halogens or their atoms, had a stage for which no path to a stable product was found, and the other five were off by 0.8 eV on average (about 80%). These checks, and any counts of repeated searches, are from calculations in our DFT code, another code. The quickest 26 of 28 steps that were searched afresh in both codes had the same sort of outcome, though in one a search found only a part of the path. Their r²SCAN+rVV10 barriers and other energies differed by a mean 0.018 eV (under 2%), and by at most 0.05 eV but for two reaction energies (0.13 and 0.28 eV), whose searches probably found different products. The other 2 weren't compared. RPBE has no dispersion term, so can put a state that dispersion binds, as it does a large adsorbed molecule, far too high. The methods' agreement is therefore also counted without it."}, {"for": ["α-cristobalite SiO₂(101) with 4.9 NH₂ per nm²; site 1; (*O)₃Si(NH₂); bond to NH₂", "β-Si₃N₄(10-10) with 4.5 NH₂ and 4.5 NH per nm²; site 1; (*N)₃Si(NH₂); bond to NH₂"], "about": "Plane-wave PAW DFT on slabs in VASP 6.6.1, with no zero-point terms. A learned potential proposed the structures, r²SCAN+rVV10 converged them, and any other method is a single point on those. Where 17 saddles from the same search were set against experiments, mostly for small molecules on silicon and metals, r²SCAN+rVV10's energy from the gas was off by 0.38 eV on average (70% of their mean size), and too low in 16. Against seven measured activation energies of eliminations from silanes, halodisilanes and germanes in the gas, r²SCAN+rVV10 with zero-point terms was off by 0.18 eV on average (8%), and missed our mark on the changes between like reactions (0.28 eV off, or about 100% of their mean size). On those molecules ωB97M-V (7%) and CCSD(T) (5%) met our marks. The highest step of one atom's removal didn't predict the measured activation energies of eight whole etches of Si and SiO₂, and missed our mark. Three of those, all by halogens or their atoms, had a stage for which no path to a stable product was found, and the other five were off by 0.8 eV on average (about 80%). These checks, and any counts of repeated searches, are from calculations in our DFT code, another code. The quickest 26 of 28 steps that were searched afresh in both codes had the same sort of outcome, though in one a search found only a part of the path. Their r²SCAN+rVV10 barriers and other energies differed by a mean 0.018 eV (under 2%), and by at most 0.05 eV but for two reaction energies (0.13 and 0.28 eV), whose searches probably found different products. The other 2 weren't compared. RPBE has no dispersion term, so can put a state that dispersion binds, as it does a large adsorbed molecule, far too high. The methods' agreement is therefore also counted without it. A value “on a cluster” is a hybrid's on the slab, corrected to the named method on a cluster that is cut from it, and so isn't independent of that hybrid's."}], "members": [{"member": "amorphous Si₂N₂O with 1.7 NH₂, 3.4 OH and 3.4 NH per nm²; site 2; (*N)(*O)₂Si(NH₂); bond to NH₂", "note": "Its own record lists a doubt. Its path starts with one bond already parted, for which no saddle was located. In its adsorbed complex a proton is shared or has passed to a base.", "r²SCAN+rVV10": -1.86, "HSE06-D3(BJ)": -1.74, "rev-vdW-DF2": -1.8, "RPBE": -0.97}, {"member": "amorphous Si₃N₄ with 4.3 NH₂ and 4.3 NH per nm²; site 1; (*N)₃Si(NH₂); bond to NH₂", "note": "Its own record lists a doubt. In its adsorbed complex a proton is shared or has passed to a base.", "r²SCAN+rVV10": -1.64, "HSE06-D3(BJ)": -1.6, "rev-vdW-DF2": -1.61, "RPBE": -0.92}, {"member": "amorphous Si₃N₄ with 4.3 NH₂ and 4.3 NH per nm²; site 2; (*N)₂(*NH)Si(NH₂); bond to NH₂", "note": "Its own record lists a doubt. In its adsorbed complex a proton is shared or has passed to a base.", "r²SCAN+rVV10": -1.64, "HSE06-D3(BJ)": -1.6, "rev-vdW-DF2": -1.61, "RPBE": -0.92}, {"member": "amorphous Si₃N₄ with 4.3 NH₂ and 4.3 NH per nm²; site 3; (*N)₃Si(NH₂); bond to NH₂", "note": "Its own record lists a doubt. Its adsorbed state has a molecule bonded to another atom than the reacting one, and a rise from there includes any release of that.", "r²SCAN+rVV10": -1.69, "HSE06-D3(BJ)": -1.59, "rev-vdW-DF2": -1.62, "RPBE": -0.74}, {"member": "α-cristobalite SiO₂(101) with 4.9 NH₂ per nm²; site 1; (*O)₃Si(NH₂); bond to NH₂", "note": "Its own record lists a doubt.", "r²SCAN+rVV10": -1.37, "HSE06-D3(BJ)": -1.25, "rev-vdW-DF2": -1.24, "RPBE": -0.57}, {"member": "β-Si₃N₄(10-10) with 4.5 NH₂ and 4.5 NH per nm²; site 1; (*N)₃Si(NH₂); bond to NH₂", "note": "In its adsorbed state a proton is shared or has passed to a base.", "r²SCAN+rVV10": -1.46, "CCSD(T) on a cluster": -1.22, "HSE06-D3(BJ)": -1.41, "rev-vdW-DF2": -1.42, "RPBE": -0.66, "ωB97M-V on a cluster": -1.34}], "agreement": {"margin": 0.03, "all methods but RPBE and CCSD(T) on a cluster and ωB97M-V on a cluster": {"on_each_member's_sign": {"agree": 6, "disagree": 0}, "on_each_pair's_order": {"agree": 12, "disagree": 0, "too_close_to_tell": 3}}, "all methods": {"on_each_member's_sign": {"agree": 6, "disagree": 0}, "on_each_pair's_order": {"agree": 12, "disagree": 2, "too_close_to_tell": 1}}, "HSE06-D3(BJ) against r²SCAN+rVV10": {"on_each_member's_sign": {"agree": 6, "disagree": 0}, "on_each_pair's_order": {"agree": 12, "disagree": 0, "too_close_to_tell": 3}, "mean_difference": 0.0783, "mean_absolute_difference_as_percent_of_the_mean_size": 4.9, "mean_absolute_difference_in_changes_between_members_as_percent_of_their_mean_size": 22.0}, "rev-vdW-DF2 against r²SCAN+rVV10": {"on_each_member's_sign": {"agree": 6, "disagree": 0}, "on_each_pair's_order": {"agree": 12, "disagree": 0, "too_close_to_tell": 3}, "mean_difference": 0.06, "mean_absolute_difference_as_percent_of_the_mean_size": 3.7, "mean_absolute_difference_in_changes_between_members_as_percent_of_their_mean_size": 20.4}, "RPBE against r²SCAN+rVV10": {"on_each_member's_sign": {"agree": 6, "disagree": 0}, "on_each_pair's_order": {"agree": 12, "disagree": 2, "too_close_to_tell": 1}, "mean_difference": 0.813, "mean_absolute_difference_as_percent_of_the_mean_size": 50.5, "mean_absolute_difference_in_changes_between_members_as_percent_of_their_mean_size": 52.9}}}, {"quantity": "the reaction energy, in eV", "methods_and_checks": [{"for": ["amorphous Si₂N₂O with 1.7 NH₂, 3.4 OH and 3.4 NH per nm²; site 2; (*N)(*O)₂Si(NH₂); bond to NH₂", "amorphous Si₃N₄ with 4.3 NH₂ and 4.3 NH per nm²; site 1; (*N)₃Si(NH₂); bond to NH₂", "amorphous Si₃N₄ with 4.3 NH₂ and 4.3 NH per nm²; site 2; (*N)₂(*NH)Si(NH₂); bond to NH₂", "amorphous Si₃N₄ with 4.3 NH₂ and 4.3 NH per nm²; site 3; (*N)₃Si(NH₂); bond to NH₂"], "about": "Plane-wave PAW DFT on slabs in VASP 6.6.1, with no zero-point terms. A learned potential proposed the structures, r²SCAN+rVV10 converged them, and any other method is a single point on those. Where 17 saddles from the same search were set against experiments, mostly for small molecules on silicon and metals, r²SCAN+rVV10's energy from the gas was off by 0.38 eV on average (70% of their mean size), and too low in 16. Against seven measured activation energies of eliminations from silanes, halodisilanes and germanes in the gas, r²SCAN+rVV10 with zero-point terms was off by 0.18 eV on average (8%), and missed our mark on the changes between like reactions (0.28 eV off, or about 100% of their mean size). On those molecules ωB97M-V (7%) and CCSD(T) (5%) met our marks. The highest step of one atom's removal didn't predict the measured activation energies of eight whole etches of Si and SiO₂, and missed our mark. Three of those, all by halogens or their atoms, had a stage for which no path to a stable product was found, and the other five were off by 0.8 eV on average (about 80%). These checks, and any counts of repeated searches, are from calculations in our DFT code, another code. The quickest 26 of 28 steps that were searched afresh in both codes had the same sort of outcome, though in one a search found only a part of the path. Their r²SCAN+rVV10 barriers and other energies differed by a mean 0.018 eV (under 2%), and by at most 0.05 eV but for two reaction energies (0.13 and 0.28 eV), whose searches probably found different products. The other 2 weren't compared. RPBE has no dispersion term, so can put a state that dispersion binds, as it does a large adsorbed molecule, far too high. The methods' agreement is therefore also counted without it."}, {"for": ["α-cristobalite SiO₂(101) with 4.9 NH₂ per nm²; site 1; (*O)₃Si(NH₂); bond to NH₂", "β-Si₃N₄(10-10) with 4.5 NH₂ and 4.5 NH per nm²; site 1; (*N)₃Si(NH₂); bond to NH₂"], "about": "Plane-wave PAW DFT on slabs in VASP 6.6.1, with no zero-point terms. A learned potential proposed the structures, r²SCAN+rVV10 converged them, and any other method is a single point on those. Where 17 saddles from the same search were set against experiments, mostly for small molecules on silicon and metals, r²SCAN+rVV10's energy from the gas was off by 0.38 eV on average (70% of their mean size), and too low in 16. Against seven measured activation energies of eliminations from silanes, halodisilanes and germanes in the gas, r²SCAN+rVV10 with zero-point terms was off by 0.18 eV on average (8%), and missed our mark on the changes between like reactions (0.28 eV off, or about 100% of their mean size). On those molecules ωB97M-V (7%) and CCSD(T) (5%) met our marks. The highest step of one atom's removal didn't predict the measured activation energies of eight whole etches of Si and SiO₂, and missed our mark. Three of those, all by halogens or their atoms, had a stage for which no path to a stable product was found, and the other five were off by 0.8 eV on average (about 80%). These checks, and any counts of repeated searches, are from calculations in our DFT code, another code. The quickest 26 of 28 steps that were searched afresh in both codes had the same sort of outcome, though in one a search found only a part of the path. Their r²SCAN+rVV10 barriers and other energies differed by a mean 0.018 eV (under 2%), and by at most 0.05 eV but for two reaction energies (0.13 and 0.28 eV), whose searches probably found different products. The other 2 weren't compared. RPBE has no dispersion term, so can put a state that dispersion binds, as it does a large adsorbed molecule, far too high. The methods' agreement is therefore also counted without it. A value “on a cluster” is a hybrid's on the slab, corrected to the named method on a cluster that is cut from it, and so isn't independent of that hybrid's."}], "members": [{"member": "amorphous Si₂N₂O with 1.7 NH₂, 3.4 OH and 3.4 NH per nm²; site 2; (*N)(*O)₂Si(NH₂); bond to NH₂", "note": "Its own record lists a doubt. In its adsorbed complex a proton is shared or has passed to a base.", "r²SCAN+rVV10": -0.91, "HSE06-D3(BJ)": -0.82, "rev-vdW-DF2": -0.84, "RPBE": -0.95}, {"member": "amorphous Si₃N₄ with 4.3 NH₂ and 4.3 NH per nm²; site 1; (*N)₃Si(NH₂); bond to NH₂", "note": "Its own record lists a doubt. In its adsorbed complex a proton is shared or has passed to a base.", "r²SCAN+rVV10": -1.07, "HSE06-D3(BJ)": -0.97, "rev-vdW-DF2": -1.0, "RPBE": -1.15}, {"member": "amorphous Si₃N₄ with 4.3 NH₂ and 4.3 NH per nm²; site 2; (*N)₂(*NH)Si(NH₂); bond to NH₂", "note": "Its own record lists a doubt. In its adsorbed complex a proton is shared or has passed to a base.", "r²SCAN+rVV10": -0.99, "HSE06-D3(BJ)": -0.86, "rev-vdW-DF2": -0.89, "RPBE": -1.05}, {"member": "amorphous Si₃N₄ with 4.3 NH₂ and 4.3 NH per nm²; site 3; (*N)₃Si(NH₂); bond to NH₂", "note": "Its own record lists a doubt. Its adsorbed state has a molecule bonded to another atom than the reacting one, and a rise from there includes any release of that.", "r²SCAN+rVV10": -1.06, "HSE06-D3(BJ)": -0.95, "rev-vdW-DF2": -0.98, "RPBE": -1.18}, {"member": "α-cristobalite SiO₂(101) with 4.9 NH₂ per nm²; site 1; (*O)₃Si(NH₂); bond to NH₂", "note": "Its own record lists a doubt.", "r²SCAN+rVV10": -0.85, "CCSD(T) on a cluster": -0.82, "HSE06-D3(BJ)": -0.76, "rev-vdW-DF2": -0.75, "RPBE": -0.91, "ωB97M-V on a cluster": -0.79}, {"member": "β-Si₃N₄(10-10) with 4.5 NH₂ and 4.5 NH per nm²; site 1; (*N)₃Si(NH₂); bond to NH₂", "note": "In its adsorbed state a proton is shared or has passed to a base. It's to the lowest product found. The path's own is -1.00 eV in r²SCAN+rVV10.", "r²SCAN+rVV10": -1.14, "HSE06-D3(BJ)": -1.01, "rev-vdW-DF2": -1.04, "RPBE": -1.19}], "agreement": {"margin": 0.03, "all methods but RPBE and CCSD(T) on a cluster and ωB97M-V on a cluster": {"on_each_member's_sign": {"agree": 6, "disagree": 0}, "on_each_pair's_order": {"agree": 14, "disagree": 0, "too_close_to_tell": 1}}, "all methods": {"on_each_member's_sign": {"agree": 6, "disagree": 0}, "on_each_pair's_order": {"agree": 13, "disagree": 0, "too_close_to_tell": 2}}, "HSE06-D3(BJ) against r²SCAN+rVV10": {"on_each_member's_sign": {"agree": 6, "disagree": 0}, "on_each_pair's_order": {"agree": 14, "disagree": 0, "too_close_to_tell": 1}, "mean_difference": 0.108, "mean_absolute_difference_as_percent_of_the_mean_size": 10.8, "mean_absolute_difference_in_changes_between_members_as_percent_of_their_mean_size": 16.5}, "rev-vdW-DF2 against r²SCAN+rVV10": {"on_each_member's_sign": {"agree": 6, "disagree": 0}, "on_each_pair's_order": {"agree": 14, "disagree": 0, "too_close_to_tell": 1}, "mean_difference": 0.0867, "mean_absolute_difference_as_percent_of_the_mean_size": 8.6, "mean_absolute_difference_in_changes_between_members_as_percent_of_their_mean_size": 13.0}, "RPBE against r²SCAN+rVV10": {"on_each_member's_sign": {"agree": 6, "disagree": 0}, "on_each_pair's_order": {"agree": 13, "disagree": 0, "too_close_to_tell": 2}, "mean_difference": -0.0683, "mean_absolute_difference_as_percent_of_the_mean_size": 6.8, "mean_absolute_difference_in_changes_between_members_as_percent_of_their_mean_size": 24.5}}}]}